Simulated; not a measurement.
{"property": "adsorption energy beyond DFT", "adsorbate": "GaMe3", "adsorbate_name": "trimethylgallium", "adsorbate_formula": "C3H9Ga", "surface": "bare cubic TaN(100), distorted", "series": ["Adsorption of compounds of Ga on bare cubic TaN(100), distorted, changing the ligands", "Adsorption of the compounds MMe3 on bare cubic TaN(100), distorted, changing the central atom M", "Adsorption of GaMe3 on the bare (100) faces of cubic nitrides and carbides, changing the compound"], "definition": "The energy of the slab with one adsorbate, less those of the relaxed clean slab and the free adsorbate, so that a negative one means binding. It has no zero-point, thermal or spin–orbit term.", "slab": "The slab was cut from the bulk crystal, with 3 atomic layers. The lowest is held at the bulk's places. The best arrangements from annealing with the learned potential PET-MAD-S were at most 0.01 eV lower in DFT. Its cell has 48 Ta and 48 N, and one adsorbate on one side, which is 0.65 per nm².", "structures": "A value beyond DFT is from single points on r²SCAN+rVV10's lattice and structures, and not at its own minimum. The structure with the adsorbate is the lowest found in which it stays whole, from poses that learned potentials proposed. Its Ga is bonded to 1 N of the surface; 2 of its C are each bonded to 1 Ta of the surface; 2 of its H are each bonded to 1 Ta of the surface.", "methods": {"RPA": "Exact exchange and the RPA's correlation on PBEsol's orbitals, with PAW, cutoffs of 570 eV for the orbitals and 200 eV for the response, and the DFT code's own corrections for that cutoff and for the mesh. It takes the whole slab, without spin, in a cell 22 Å high, with a shifted 2×2 mesh, and the free adsorbate in a box. The slab has Fermi–Dirac smearing of 0.1 eV.", "the functionals": "Plane-wave PAW DFT, with a dipole correction and Gaussian smearing of 0.2 eV, extrapolated to none. r²SCAN+rVV10 relaxed the slabs at a cutoff of 570 eV with a Γ-centred 3×3 mesh. rev-vdW-DF2 and vdW-DF2 each relaxed the lowest structure and its references again, with no search of its own (so a looser form may be lower in it) and with the slab scaled to its own lattice, at 510 eV (570 for vdW-DF2). The free adsorbate is in a box, at Γ with 0.01 eV of smearing, relaxed from a conformer that the learned potential OrbMol chose. The DFT code's cutoffs are the middle of a smooth edge, and its single points have its search for lower electronic states. The slab's runs have no spin."}, "known_errors": {"beyond DFT": "This sort of face and adsorbate is unchecked against measurements. In tests of convergence alone, a finer mesh or a higher response cutoff moved the RPA by 0.01 eV (1%) on average.", "the functionals": "Against 5 measured energies of small molecules on RuO₂, IrO₂ and TiN, r²SCAN+rVV10 failed our check. It missed them by 0.47 eV on average (41% of their mean), mostly binding too strongly. The other methods' errors in the energies were 31% in rev-vdW-DF2, 17% in vdW-DF2 and 36% in RPBE. None of those adsorbates had Ga. Against the RPA on its own structures, on Cu, Ru, Mo and TiN, r²SCAN+rVV10 bound molecules more strongly by 0.42 eV on average (44%, in 38 cases), and atoms and radicals by 0.45 eV (12%, in 17). rev-vdW-DF2 did so by 21% and 13%. In 70 random cases, two searches that were at least as thorough as this one differed by over 0.05 eV in five (by up to 1.2 eV, or about 50%), and in a sixth only one of them found a minimum with the molecule whole. So a lower structure is missed in a few per cent or more. In 25 cases, 1.3 to 2 times the area moved the energy by 0.02 eV on average (1%), and 0.19 at most. On ten metallic faces two more held layers moved CO's and O's energies by 0.06 eV on average (2%), and by 0.13 at most. "}, "notes": ["Real cubic TaN has vacancies. This perfect, thin slab distorts, which lifts one top N in four and lowers the energy by about 0.17 eV for each top Ta. That pattern is this cell's, not a measured one, and an adsorbate can change it.", "The energies here count from a higher, metastable form."], "adsorption_energy_eV": {"RPA": -1.38, "r²SCAN+rVV10": -1.76, "rev-vdW-DF2": -1.32, "vdW-DF2": -0.6}, "agreement": "All the methods agree on the sign.", "structure": {"about": "In Å, from the slab's nearest atom, with z along the outward normal.", "cell_ang": [[12.409, 0.0, 0.0], [0.0, 12.409, 0.0], [0.0, 0.0, 26.0]], "adsorbate": ["Ga -0.31 0.00 2.00", "C 1.40 -0.02 3.00", "H 2.01 -0.90 2.80", "H 1.15 -0.03 4.07", "H 2.02 0.86 2.81", "C -1.37 1.68 2.46", "H -1.90 1.28 3.34", "H -2.19 2.23 1.96", "H -0.66 2.43 2.78", "C -1.39 -1.67 2.45", "H -1.93 -1.27 3.32", "H -2.19 -2.24 1.95", "H -0.67 -2.42 2.79"], "nearest_atoms_of_the_slab": ["N 0.00 0.00 0.00", "Ta -1.70 -1.61 -0.13", "Ta -1.70 1.61 -0.13", "N -3.23 -3.13 0.15", "N -3.23 3.13 0.15", "N -0.06 3.14 -0.01", "N -0.06 -3.14 0.00", "N -3.12 0.00 0.26", "N 3.08 0.00 0.11", "Ta 1.67 -1.68 -0.16", "Ta 1.67 1.68 -0.16", "N 3.06 -3.12 0.58", "Ta -1.73 -4.75 -0.17", "Ta -1.73 4.75 -0.17", "Ta -4.64 -1.45 -0.17", "Ta -4.64 1.45 -0.16", "N 3.06 3.12 0.58"]}, "run_times": ["the RPA on PBEsol's orbitals, in the DFT code, 2 runs (96 to 109 atoms): 456 to 460 s each on one H200.", "the RPA on PBEsol's orbitals, for the free adsorbate, in the DFT code (13 atoms): 46 s on one H100."]}